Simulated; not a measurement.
{"material": "amorphous In₄₁Sn₂₃Zn₂₂W₁₄ oxide", "nominal_atomic_percent": {"In": 15.1, "O": 63.17, "Sn": 8.47, "W": 5.16, "Zn": 8.1}, "how_its_cells_were_made": "The learned potential PET-MAD-S 1.6 cooled 6 melts of about 101 atoms (starting temperature 3300 to 4300 K) at 72 to 94 K/ps, with its pressure corrected to DFT's, to 45% of their starting temperature, and then to 300 K in a few ps. VASP, in r²SCAN+rVV10 without spin, then relaxed each glass's atoms and volume at 0 K. Springs kept the hot anions from pairing. So fast a quench leaves more disorder than a real glass has, and the composition may really crystallise or unmix.", "cells": 6, "density": {"method": "The volume that VASP's r²SCAN+rVV10 gave after the learned potential's quench.", "known_error": "It was 4% from the measured density (root mean square) in 45 oxide glasses and dense films.", "g_per_cm3": 6.69}, "thermal_conductivity": {"method": "Calculated by the harmonic theory of Allen and Feldman, in r²SCAN+rVV10 without spin, by our plane-wave PAW DFT code. That relaxed each cell's atoms again at its volume, to 0.003 eV/Å, and found its force constants by perturbation theory, at 500 eV and Γ. They were interpolated to 4×4×4 wavevectors, with the long-ranged forces of the Born charges. A mode's diffusivity sums its couplings to the others by the heat flux, and we gave that sum's delta function a Gaussian's standard deviation of 0.97 to 1 meV, which is four spacings of the lower half of the modes. The modes have Bose–Einstein statistics, and the structure is frozen at every temperature. Anharmonicity, the long free paths of sound waves, any electrons' heat and a film's interfaces are left out.", "known_error": "It usually reads low, and it failed its check on films. For about 55 bulk oxide glasses at room temperature, it gave a median 0.8 of the measured value, and 0.65 to 1.1 for eight in ten. About a quarter of those were measured as diffusivities, which we multiplied by our own heat capacities. For 19 oxide and nitride films the median was 0.8 too, but that range was 0.5 to 1.6, and it predicted the changes between one laboratory's films no better than assuming none. In–Zn and In–Ga–Zn oxides read 0.45 to 0.75, and no oxide of Hf or Zr could be checked. Other temperatures are nearly unchecked, and the cold values can be much lower still, as Si₃N₄'s was at 100 K.", "numerical_tests": "In tests on three to fourteen oxide cells each, other k-points, a higher cutoff or HSE06 moved the value at 300 K by under 2%. Twice the atoms moved Al₂O₃'s by 2%, and SiO₂'s by −1 ± 8%. VASP's force constants, with our own sum, agreed within 3% in two cells.", "cautions": ["Some of these results are doubtful; see the notes after them."], "at_300_k_w_per_m_k": 0.715, "its_standard_error_over_the_cells": 0.02, "by_cell_at_300_k_w_per_m_k": {"1": 0.778, "2": 0.64, "3": 0.724, "4": 0.781, "5": 0.675, "6": 0.693}, "thermal_diffusivity_at_300_k_mm2_per_s": 0.29, "by_temperature_w_per_m_k": {"100 K": 0.41, "150 K": 0.534, "200 K": 0.618, "250 K": 0.676, "300 K": 0.715, "400 K": 0.764, "500 K": 0.79, "600 K": 0.806}, "notes_on_the_results": {"cautions": ["In cell 3, some interpolated modes away from Γ are imaginary, and are left out."]}}, "minimum_thermal_conductivity": {"method": "Cahill and Pohl's formula, for comparison, with the speeds of sound from Voigt's averages of VASP's r²SCAN+rVV10 elastic constants. For those a learned potential proposed how the ions follow a strain.", "known_error": "For about 75 oxides and nitrides, the value at 300 K was a median 1.0 times the measured one, and 0.7 to 1.6 for eight in ten. Such cells' Young's moduli average about a fifth under the measured ones, so the speeds are probably a tenth low.", "longitudinal_and_transverse_speeds_km_per_s": [4.6, 2.36], "at_300_k_w_per_m_k": 0.86, "at_high_temperature_w_per_m_k": 0.94}, "thermodynamics": {"method": "Our harmonic sums over the same r²SCAN+rVV10 modes of our DFT code, at constant volume.", "known_error": "They weren't checked against measurements. They leave out anharmonicity, expansion, the glass transition and the configurational entropy.", "heat_capacity_j_per_g_k": {"100 K": 0.168, "150 K": 0.241, "200 K": 0.297, "250 K": 0.338, "300 K": 0.368, "400 K": 0.407, "500 K": 0.428, "600 K": 0.442}, "vibrational_entropy_at_300_k_j_per_k_and_mole_of_atoms": 21.8, "zero_point_energy_mev_per_atom": 64.8}, "vibrations": {"method": "Our sums over the same harmonic r²SCAN+rVV10 modes and Allen–Feldman diffusivities of our DFT code, with the cells pooled. A participation ratio is 1 where all atoms share a mode's energy equally.", "known_error": "They weren't checked against measurements. In four cells of various glasses, VASP's wavenumbers agreed within about 5 cm⁻¹ (root mean square). So small a cell describes the lowest band poorly, and overstates a localised mode's participation ratio.", "columns": ["per cent of the modes", "their mean diffusivity in mm²/s", "per cent of the conductivity at 300 K", "their mean participation ratio at Γ", "per cent of the infrared intensity at Γ, by the Born charges of every cell"], "by_wavenumber_per_cm": {"0 to 100": [11.7, 0.476, 24.7, 0.26, 1.4], "100 to 200": [21.4, 0.361, 33.1, 0.35, 6.4], "200 to 300": [15.9, 0.241, 15.3, 0.36, 12.9], "300 to 400": [13.2, 0.217, 10.1, 0.29, 19.5], "400 to 500": [12.0, 0.221, 8.1, 0.24, 20.2], "500 to 600": [10.3, 0.196, 5.3, 0.19, 14.3], "600 to 700": [7.7, 0.142, 2.3, 0.12, 9.6], "700 to 800": [4.0, 0.117, 0.8, 0.08, 7.6], "800 to 900": [2.4, 0.098, 0.3, 0.06, 6.4], "900 to 1000": [1.3, 0.014, 0.0, 0.03, 1.6], "1000 to 1100": [0.1, 0.001, 0.0, 0.01, 0.0]}}, "dielectric_response": {"method": "Perturbation theory in r²SCAN+rVV10 by our DFT code, on a shifted 2×2×2 mesh, with the ions' part from the harmonic modes at Γ. One soft mode can dominate that part in a cell, so these are medians over every cell.", "known_error": "These weren't themselves checked against measurements. In 356 oxide cells both constants were a median 2% above those of a method in VASP, whose static constant erred by about 25% against measured oxides. That one was 1.6 to 1.8 times too high for five of nine films with much La or Zr, and only 0.4 to 0.6 of the four highest measured constants, those of Nb₂O₅, SrTa₂O₆, LaLuO₃ and a bismuth borate.", "electronic_dielectric_constant": 4.29, "static_dielectric_constant": 15.8, "mean_born_charges_e": {"In": 3.39, "O": -2.07, "Sn": 4.04, "W": 5.42, "Zn": 2.23}}, "run_times": ["r²SCAN+rVV10 relaxation, perturbation theory with a field and Allen–Feldman sums in our DFT code, 6 runs (98 to 103 atoms): 576 to 732 s each on 16 vCPUs (AMD EPYC)."]}